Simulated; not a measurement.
{"formula": "AgIn4GaSe8", "space_group": "P-42m", "property": "piezoelectric response", "method": {"name": "r²SCAN+rVV10, from the Berry phases and stresses of strained cells, the Born charges and the vibrations at Γ, at 0 K, with the response to a field in r²SCAN", "program": "dft", "known_error": "In our tests of r²SCAN on three crystals like wurtzite, d₃₃ was 2 to 20% from the measured one, and a soft crystal's coefficients, or those whose electrons' and atoms' parts largely cancel, can be much further off."}, "notes": ["The coefficients are the independent ones of one domain, in Voigt's notation, with x along a and y in the plane of a and b. e is for a held strain, and d for a free crystal. Both change sign in the inverted crystal.", "The remaining notes are on the crystal's structure and ground state.", "r²SCAN+rVV10 puts Cu's and Ag's filled d levels too high, so such a compound's gap is typically 0.6 to 1.1 eV too narrow, and can close."], "structure": {"cell": {"a": 5.795, "c": 11.533}, "sites": [["Ag", "1a", 0, 0, 0], ["In", "4m", 0, 0.5, 0.2522], ["Ga", "1b", 0.5, 0.5, 0.5], ["Se", "4n", 0.2401, 0.2401, 0.3986], ["Se", "4n", 0.2731, 0.2731, 0.8795]], "relaxed_in": "r²SCAN+rVV10", "starting_structure": "a calculated one, made by putting other elements into a structure from the Materials Project or the Crystallography Open Database and relaxing it with the learned potential PET-OMat"}, "values": {"largest_longitudinal_e_C_per_m2": 0.29, "largest_longitudinal_d_pC_per_N": 6.9, "largest_shear_d_pC_per_N": 12.2, "size_of_hydrostatic_d_pC_per_N": 0.0, "largest_longitudinal_g_mV_m_per_N": 68.7, "largest_thickness_coupling_k2_percent": 1.4, "largest_shear_thickness_coupling_k2_percent": 3.2, "largest_clamped_film_e31f_C_per_m2": 0.31, "largest_harvesting_figure_GPa": 1.1, "e_C_per_m2": {"e14": -0.23, "e36": -0.31}, "d_pC_per_N": {"d14": -12.2, "d36": -11.5}, "elastic_constants_GPa": {"C11": 50.6, "C12": 31.7, "C13": 25.9, "C33": 41.4, "C44": 18.7, "C66": 26.7}}, "ground_state": {"method": "r²SCAN+rVV10", "program": "dft", "energy_above_hull_meV_per_atom": 11, "magnetic_order": "none"}, "notes_on_the_results": {"notes": ["The longitudinal e is largest in size along (x, y, z) = (0.58, 0.58, 0.58), at −0.29 C/m². Of that, +0.60 comes from the electrons with the atoms held, and −0.89 from the atoms' shifts.", "A plate's most nearly longitudinal thickness vibration has a coupling k² of up to 1.4%, with the plate's normal along (x, y, z) = (0.54, 0.54, 0.64). Along it, the static permittivity with the cell held is 10.9, and the stiffness against stretching is 61 GPa. A shear thickness vibration's k² is up to 3.2%, with the normal along (x, y, z) = (0.66, 0.00, 0.75). Its motion is along (x, y, z) = (0.00, 1.00, 0.00), with an e of 0.27 C/m² in size and a stiffness at zero field of 22.2 GPa. The static permittivity along that normal is 10.7.", "In a film that its substrate holds in the plane, the transverse coefficient e₃₁,f, which is the charge on its faces for a stretch in the plane, is up to 0.31 C/m² in size, with the film's normal along c. With that normal, e₃₁,f is −0.31 C/m² for a stretch along (x, y, z) = (0.71, 0.71, 0.00), against +0.31 for one across that. Of the −0.31, +0.45 comes from the electrons with the atoms held, and −0.76 from the atoms' shifts, to which the vibration at 212 cm⁻¹ (50% Se, 38% In and 11% Ga, by kinetic energy) gives −0.60. The harvesting figure e₃₁,f²/ε is up to 1.1 GPa, with the normal along c, where the film's relative permittivity is 10.1.", "In size, the largest longitudinal d is 6.9 pC/N, along (x, y, z) = (0.58, 0.58, 0.58). The largest voltage coefficient g of a plate with electrodes on its faces, which is d over the free crystal's permittivity, both along its normal, is 68.7 mV m/N, along (x, y, z) = (0.57, 0.57, 0.59). The largest shear coefficient of any cut is 12.2 pC/N in size, with the field along a, and the shear in the plane normal to the field. The crystal isn't polar, so an equal pressure on all sides gives no polarisation."]}, "run_times": {"this_property": ["r²SCAN+rVV10 finite-difference Γ-point phonons with their ground state (14 atoms, 64 k-points): 2.0 min on 16 vCPUs (AMD EPYC).", "r²SCAN DFPT permittivity and Born charges with their ground state (14 atoms, 64 k-points, 216-point k-mesh for the density and further k-points of its own for the field's response): 4.1 min on 4 vCPUs (AMD EPYC 9R45).", "r²SCAN+rVV10 single point with Berry-phase polarisation, 5 runs (14 atoms, 256 k-points): 20 to 72 s each on 16 vCPUs (AMD EPYC), summing to 3.1 min.", "Together these used 99 vCPU-minutes."]}}